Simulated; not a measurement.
{"formula": "CdSn2Cl6", "space_group": "C2/m", "property": "refractive index and optical absorption", "method": {"name": "r²SCAN+rVV10 by independent particles, moved to HSE06's gap, without excitons, local fields, phonons or spin–orbit coupling", "program": "dft", "known_error": "In our tests on 54 crystals with direct gaps over 1.2 eV, it missed the refractive index measured below the gap by 3% on average, while Abbe numbers were about a quarter too high, and absorption near the edge was often only half the measured."}, "notes": ["Local fields would lower the index and the absorption most for light polarised perpendicular to its layers. In our tests on four layered semiconductors, that index less the one within the layers was 0.2 to 0.6 too high, so a large birefringence may be half the real one, and a small one many times too small or of the wrong sign.", "The onsets share the error of HSE06's gap. In our tests on 31 oxides and halides of Zn, Cd, Ga, In, Ge, Sn or Sb, HSE06's gap was nearly always narrower than the measured one, by 0.55 eV on average.", "If this is a halide perovskite, its gap with the coupling is far too narrow: in our tests by 0.5 eV with germanium, and in static cubic cells by 1.1 to 2.1 with tin and 1.5 with lead.", "Coordinates of k are in the reciprocal axes of the conventional cell.", "The remaining notes are on the crystal's structure and ground state.", "The gap of a halide in r²SCAN+rVV10 is typically 25 to 35% too narrow, by our tests."], "values": {"refractive_index_at_long_wavelengths": 2.14, "electronic_permittivity": 4.56, "refractive_index_at_589_nm": 2.22, "refractive_index_at_589_nm_by_polarisation": {"at 33° from a": 2.18, "at 33° from c": 2.21, "along b": 2.26}, "birefringence_at_long_wavelengths": 0.076, "birefringence_at_589_nm": 0.084, "abbe_number": 19, "onset_of_direct_absorption_at_1_per_μm_eV": 4.07, "onset_above_band_gap_eV": 0.34, "onset_of_direct_absorption_at_10_per_μm_eV": 4.55, "direct_absorption_at_589_nm_per_μm": 0, "efficiency_of_an_ideal_solar_cell_0.5_μm_thick_by_direct_absorption_percent": 0.0}, "structure": {"cell": {"a": 12.15, "b": 4.009, "c": 9.294, "beta": 90.09}, "sites": [["Cd", "2a", 0, 0, 0], ["Sn", "4i", 0.2693, 0, 0.7058], ["Cl", "4i", 0.0705, 0, 0.2677], ["Cl", "4i", 0.3561, 0, 0.4442], ["Cl", "4i", 0.3641, 0, 0.0573]], "relaxed_in": "r²SCAN+rVV10", "starting_structure": "a calculated one from the Alexandria database"}, "ground_state": {"method": "r²SCAN+rVV10", "program": "dft", "energy_above_hull_meV_per_atom": 3, "magnetic_order": "none"}, "notes_on_the_results": {"notes": ["Every transition is moved up by 0.54 eV, which makes the least direct gap 3.92 eV, as in HSE06. The band gap in HSE06 is 3.73 eV, and without phonons nothing is absorbed between the two.", "The transition across r²SCAN+rVV10's least direct gap, at the zone-boundary point k = (1, 0, 0), is forbidden or nearly so: its Kane energy 2|p|²/m is under 0.01 eV. The first transition at that point whose mean Kane energy is 1 eV or more lies 0.15 eV higher.", "Some polarisation reaches 1 per μm at 3.98 eV, and at 4.23 eV all of them do, a spread of 0.24 eV. The first polarisation lies at 8° from a and the last at 13° from c, 85° apart.", "Up to 11 eV, the mean ε₂, smoothed by 0.1 eV, has a peak of 9.5 at 6.0 eV."]}, "run_times": {"this_property": ["HSE06 single point with band energies (9 atoms, 24 k-points, bands at 5 k-points): 8 s on 16 vCPUs (AMD EPYC).", "r²SCAN+rVV10 single point with independent-particle optics (9 atoms, 80 k-points, 40-point k-mesh for the optics, 87 bands, k·p interpolation between the k-points): 52 s on 4 vCPUs (Intel Xeon).", "r²SCAN+rVV10 single point with independent-particle optics (9 atoms, 80 k-points, 1 k-point for the optics, 19 empty bands): 30 s on 4 vCPUs (Intel Xeon).", "Together these used 7.6 vCPU-minutes."]}}